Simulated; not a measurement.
{"formula": "Ba5LaO6", "space_group": "C2/m", "property": "relaxed structure and formation energy", "method": {"name": "r²SCAN", "program": "dft", "known_error": "On oxides and halides in our tests, it missed measured formation enthalpies by 0.07 eV per atom and volumes by 1% on average. Its competing phases and elements may have used any of our builds. Put on one zero, their energies agreed within 0.13 meV per atom in nine of ten, but about one magnetic run in fifty ended in another state."}, "notes": ["A learned potential took the relaxation's first steps, and DFT finished it. No distortion of lower symmetry was looked for, except any that an order of spins or orbitals brings, so the crystal may be unstable against one.", "The hull is built from a list of measured and predicted phases of these elements, in the same method. Most of those were relaxed by a learned potential and then loosely by DFT, which in a few left the potential's cell as it was.", "The states at the Fermi level are averaged over about 0.1 eV.", "A label such as Ba1 counts that element's sites, in the structure's order.", "The formation energy is relative to bcc Ba, double hcp La and O₂ molecules.", "Our list of phases has no other structure of this formula, so none was compared."], "values": {"formation_energy_eV_per_atom": -2.835, "energy_above_hull_meV_per_atom": 8, "cohesive_energy_eV_per_atom": 5.43, "band_gap_eV": 0.0, "states_at_fermi_level_per_eV_per_atom": 0.18, "unenhanced_sommerfeld_coefficient_mJ_per_K2_per_mol_of_atoms": 0.43, "density_g_per_cm3": 6.25, "volume_Å3_per_atom": 20.4, "magnetic_order": "none", "dimensions_of_bonding": 3, "is_polar": false, "nearest_neighbours_Å": {"La–O": 2.5, "Ba–O": 2.71}, "neighbours": {"Ba1": "6 O (4 at 2.73 and 2 at 2.94 Å) [BaO₆ octahedron, angles 80 to 100°]", "Ba2": "6 O (2 at 2.71, 2 at 2.73 and 2 at 2.97 Å) [BaO₆ octahedron, angles 81 to 95°]", "Ba3": "6 O (2 at 2.75, 2 at 2.76 and 2 at 2.78 Å) [BaO₆ octahedron, angles 80 to 95°]", "La": "6 O (4 at 2.50 and 2 at 2.52 Å) [LaO₆ octahedron]", "O1": "1 La at 2.52 Å and 5 Ba (2 at 2.71, 2 at 2.78 and 1 at 2.94 Å)", "O2": "1 La at 2.50 Å and 5 Ba at 2.73 to 2.97 Å"}, "shortest_distances_of_other_pairs_Å": {"Ba–Ba": 3.86, "Ba–La": 3.86}, "lowest_mixture_of_other_formulas": [{"formula": "BaO", "space_group": "Fm-3m", "share_of_atoms": 0.583, "formation_energy_eV_per_atom": -2.759, "structure_is_from": "the Materials Project"}, {"formula": "BaLa2O4", "space_group": "Pnma", "share_of_atoms": 0.292, "formation_energy_eV_per_atom": -3.432, "structure_is_from": "the Materials Project"}, {"formula": "Ba2O", "space_group": "Ibam", "share_of_atoms": 0.125, "formation_energy_eV_per_atom": -1.86, "structure_is_from": "our own calculations"}], "energy_above_that_mixture_meV_per_atom": 8}, "structure": {"cell": {"a": 6.696, "b": 11.609, "c": 6.677, "beta": 109.42}, "sites": [["Ba", "2a", 0, 0, 0], ["Ba", "4g", 0, 0.3332, 0], ["Ba", "4h", 0, 0.1669, 0.5], ["La", "2d", 0, 0.5, 0.5], ["O", "4i", 0.2747, 0, 0.7366], ["O", "8j", 0.229, 0.3484, 0.7311]], "relaxed_in": "r²SCAN", "before_relaxation": {"source": "a guess, made by putting other elements into another crystal's structure, and relaxing or resizing it with learned potentials", "space_group": "C2/m", "cell": {"a": 6.721, "b": 11.642, "c": 6.711, "beta": 109.56}, "sites": [["Ba", "2a", 0, 0, 0], ["Ba", "4g", 0, 0.3344, 0], ["Ba", "4h", 0, 0.167, 0.5], ["La", "2d", 0, 0.5, 0.5], ["O", "4i", 0.2762, 0, 0.7352], ["O", "8j", 0.23, 0.3484, 0.734]]}}, "notes_on_the_results": {"notes": ["Through their 6 O, Ba1 and Ba2 each share edges with 10 Ba and 2 La, and corners with 4 Ba (Ba–O–Ba 170 to 171°) and 2 La. Through its 6 O, Ba3 shares edges with 9 Ba and 3 La, and corners with 6 Ba (Ba–O–Ba 170 to 171°). Through its 6 O, La shares edges with 12 Ba, and corners with 6 Ba.", "The relaxed crystal is itself among the listed phases, one built by analogy with a form of Ba₅LaS₆.", "No lower state came from starting with parallel spins.", "Its Fermi level lies about 0.7 eV above a gap of about 2.4 eV, with 1 electron between them for every 12 atoms."]}, "run_times": {"relaxation_and_ground_state": ["The learned potential PET-MAD, first guess at the structure, which DFT may not use (12 atoms): 8 s on 4 vCPUs (AMD EPYC).", "r²SCAN single point, 2 runs (12 atoms): 12 s (100 k-points, light settings) and 16 s (36 k-points, spin-polarised) on 4 vCPUs (AMD EPYC).", "r²SCAN single point, 3 runs (12 atoms): from 7 s (100 k-points, spin-polarised, light settings) to 13 s (420 k-points) on 16 vCPUs (AMD EPYC), summing to 28 s.", "r²SCAN relaxation (12 atoms, 180 k-points, 4 steps): 12 s on 16 vCPUs (AMD EPYC).", "r²SCAN single point with band energies (12 atoms, 192 k-points, bands at 269 k-points): 15 s on 16 vCPUs (AMD EPYC).", "Together these used 17 vCPU-minutes."]}}